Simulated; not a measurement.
{"formula": "Ba2SrSn2", "space_group": "P4/mbm", "property": "electric field gradients and quadrupole couplings", "method": {"name": "r²SCAN", "program": "dft", "known_error": "In our tests on 74 crystals, none a known magnet or with a U, 83 quadrupole couplings lay typically 10% from the measured ones, but small ones can be far off, and in four salts with nearly degenerate d orbitals Fe's Mössbauer splittings were mostly 1.6 to 3 times too large."}, "notes": ["The gradients are for atoms at rest. Vzz is the tensor's principal value of largest size. A coupling is the size of eQVzz/h, for the isotope's tabulated quadrupole moment Q (Stone, IAEA, INDC(NDS)-0833, 2021).", "Spin–orbit coupling is left out, which can move the gradients at and beside Sn. In our tests it moved some heavy elements' by next to nothing, and Bi's in Bi₂Se₃ by over half.", "The gradients are those of the magnetic state, whose order, uneven filling of the orbitals or slight distortion can give a site a gradient or an asymmetry that the structure's symmetry forbids. Where it makes a site's atoms differ, the largest is given. An NQR line leaves out the hyperfine field of that order, which would split it."], "caution": "Some of these results are doubtful; see the notes after them.", "structure": {"cell": {"a": 8.946, "c": 5.184}, "sites": [["Ba", "4g", 0.1724, 0.6724, 0], ["Sr", "2b", 0, 0, 0.5], ["Sn", "4h", 0.3842, 0.8842, 0.5]], "relaxed_in": "r²SCAN", "starting_structure": "a calculated one from the Alexandria database"}, "values": {"sites": {"Ba": {"Vzz_1e21_V_per_m2": 8.36, "asymmetry": 0.33, "Vzz_axis": "at right angles to c", "isotope": "137Ba", "quadrupole_coupling_size_MHz": 47.7, "highest_NQR_line_MHz": 24.3}, "Sr": {"Vzz_1e21_V_per_m2": 7.07, "asymmetry": 0.0, "isotope": "87Sr", "quadrupole_coupling_size_MHz": 52.2, "highest_NQR_line_MHz": 8.69}, "Sn": {"Vzz_1e21_V_per_m2": 10.3, "asymmetry": 0.6}}}, "ground_state": {"method": "r²SCAN", "program": "dft", "energy_above_hull_meV_per_atom": 93, "magnetic_order": "ferromagnetic", "kind_of_order_is_decided_in_this_method": false}, "notes_on_the_results": {"notes": ["At Sr and Sn, a coarser mesh of k-points may change the gradient by up to a quarter, or by 0.04 × 10²¹ V/m² where it is small.", "The remaining notes are on the crystal's structure and ground state.", "The magnetic order is undecided, since a rougher run with opposed spins, which are slight within the atomic spheres, ended near or below parallel spins and wasn't followed up. DFT often gives a metal weak moments that the real one lacks, so this one's may not be real."]}, "run_times": {"this_property": ["r²SCAN single point with electric field gradients, 2 runs (10 atoms, spin-polarised): 84 s (980 k-points) and 84 s (432 k-points) on 16 vCPUs (AMD EPYC)."]}}